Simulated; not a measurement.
{"formula": "BaLaF5", "space_group": "C2/c", "property": "refractive index and optical absorption", "method": {"name": "r²SCAN by independent particles, moved to HSE06's gap, without excitons, local fields, phonons or spin–orbit coupling", "program": "dft", "known_error": "In our tests on 54 crystals with direct gaps over 1.2 eV, it missed the refractive index measured below the gap by 3% on average, while Abbe numbers were about a quarter too high, and absorption near the edge was often only half the measured."}, "notes": ["r²SCAN misplaces the f levels of La, so the transitions from or to them are unreliable.", "The onsets rest on HSE06's gap, which is too narrow in such halides, and leave out excitons, which lower a real edge and so take back part of that error. In our tests on five, that gap lay from 1.5 eV under the measured edge of absorption to 0.3 above it.", "Coordinates of k are in the reciprocal axes of the conventional cell.", "The remaining notes are on the crystal's structure and ground state.", "The gap of a halide in r²SCAN is typically 25 to 35% too narrow, by our tests."], "caution": "Some of these results are doubtful; see the notes after them.", "values": {"refractive_index_at_long_wavelengths": 1.54, "electronic_permittivity": 2.38, "refractive_index_at_589_nm": 1.55, "refractive_index_at_589_nm_by_polarisation": {"at 39° from a": 1.54, "at 42° from c": 1.56, "along b": 1.56}, "birefringence_at_long_wavelengths": 0.019, "birefringence_at_589_nm": 0.02, "abbe_number": 95, "onset_of_direct_absorption_at_1_per_μm_eV": 9.39, "onset_above_band_gap_eV": 0.12, "onset_of_direct_absorption_at_10_per_μm_eV": 9.52, "direct_absorption_at_589_nm_per_μm": 0, "efficiency_of_an_ideal_solar_cell_0.5_μm_thick_by_direct_absorption_percent": 0.0}, "structure": {"cell": {"a": 4.532, "b": 16.768, "c": 6.095, "beta": 92.68}, "sites": [["Ba", "4e", 0, 0.1775, 0.25], ["La", "4e", 0, 0.4241, 0.25], ["F", "4e", 0, 0.8734, 0.25], ["F", "8f", 0.0091, 0.3107, 0.0009], ["F", "8f", 0.2341, 0.4604, 0.6021]], "relaxed_in": "r²SCAN", "starting_structure": "a calculated one, made by putting other elements into a structure from the Materials Project or the Crystallography Open Database and relaxing it with the learned potential PET-OMat"}, "ground_state": {"method": "r²SCAN", "program": "dft", "energy_above_hull_meV_per_atom": 30, "magnetic_order": "none"}, "notes_on_the_results": {"notes": ["Every transition is moved up by 1.81 eV, which makes the least direct gap 9.32 eV, as in HSE06. The band gap in HSE06 is 9.27 eV, and without phonons nothing is absorbed between the two.", "The transition across r²SCAN's least direct gap, at the zone-boundary point k = (0, 1, 0), is weak: its Kane energy 2|p|²/m is 0.01 eV, as a mean over polarisations. That is summed over the 2 transitions within about 0.03 eV of the lowest. The first transition at that point whose mean Kane energy is 1 eV or more lies 1.74 eV higher.", "The polarisations' onsets lie close together: their spread, from where one reaches 1 per μm to where all do, is 0.07 eV.", "Up to 16 eV, the mean ε₂, smoothed by 0.1 eV, has peaks of 1.1 at 9.8 eV and 4.6 at 12.6 eV.", "Spin–orbit coupling, which is left out, narrows the band gap by 0.06 eV, and may move the onsets by as much."]}, "run_times": {"this_property": ["HSE06 single point with band energies (14 atoms, 36 k-points, bands at 6 k-points): 25 s on 16 vCPUs (AMD EPYC).", "r²SCAN single point with independent-particle optics (14 atoms, 72 k-points, 148 bands, k·p interpolation between the k-points): 99 s on 4 vCPUs (AMD EPYC).", "r²SCAN single point with independent-particle optics (14 atoms, 72 k-points, 1 k-point for the optics, 72 empty bands): 25 s on 4 vCPUs (AMD EPYC).", "Together these used 15 vCPU-minutes."]}}